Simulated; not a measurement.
{"formula": "Sb3As", "space_group": "Pmm2", "property": "Bader charges", "method": {"name": "r²SCAN+rVV10, with Bader's analysis of the density", "program": "our DFT code", "known_error": "In our tests on over 100 crystals, our DFT code's and VASP's mean charges of an element differed by 0.01 e in the median, and by about 0.3 e at most, in perchlorates, where our DFT code's match a calculation with all the electrons."}, "notes": ["Sites are numbered by element in the order of the structure's list, and are given only where an element's atoms differ by 0.05 e or more.", "A Bader charge is not an oxidation state: in a salt it's usually smaller, and in an alloy it also counts how the atoms share the space.", "Our own script averages the atoms' charges, and gives any maximum of the density on a bond between two like atoms of a non-metal or metalloid to those atoms.", "Electrons between the atoms, as in an electride, count as an atom's unless the density has a maximum there.", "The values leave out spin–orbit coupling."], "values": {"mean_charges_e": {"Sb": 0.13, "As": -0.39}, "charges_of_unlike_sites_e": {"Sb1": -0.02, "Sb2": 0.28, "Sb3": 0.13}, "mean_basin_volumes_Å3": {"Sb": 28.8, "As": 26.8}}, "structure": {"cell": {"a": 4.139, "b": 6.025, "c": 4.54}, "sites": [["Sb", "1a", 0, 0, 0], ["Sb", "1b", 0, 0.5, 0.1038], ["Sb", "1c", 0.5, 0, 0.5686], ["As", "1d", 0.5, 0.5, 0.4913]], "relaxed_in": "r²SCAN+rVV10", "starting_structure": "a calculated one from the Alexandria database"}, "ground_state": {"method": "r²SCAN+rVV10", "program": "our DFT code", "energy_above_hull_meV_per_atom": 35, "magnetic_order": "none"}, "run_times": {"this_property": ["Our DFT code, r²SCAN+rVV10 single point with Bader charges (4 atoms, 1,848 k-points): 14 s on 16 vCPUs (AMD EPYC)."]}}